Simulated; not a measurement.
{"step": "Si2Cl6* → SiCl2SiCl3* + Cl*", "covered_by": "(Cp)*, 5 in the cell, or 3.4 a nm²", "abbreviations": {"Cp": "cyclopentadienyl, C5H5"}, "face": "CoSi₂(111)", "about": "Part of a network of reactions for the thermal atomic layer deposition of CoSi2 on itself. The slab was cut from the crystal at rev-vdW-DF2's lattice (a = 5.349 Å), and is 10.7 Å thick, with its lowest 50% of atoms held and Si outermost. In rev-vdW-DF2 it had the lowest surface energy of 18 endings of 9 low-index faces that aren't polar, each in its smallest cell, at chemical potentials midway between those of the film's equilibria with its two neighbouring solids. In rev-vdW-DF2's tests of this slab with Cl, CO and an adatom, a finer k-mesh than the energies' moved an energy of adsorption by up to 0.02 eV (1.6%), a wider cell (where the site was the same) by 0.01 eV (1.2%), and more held layers by 0.09 eV (7.5%), where the percentages are of those energies' mean size.", "method": "Plane-wave PAW DFT in our DFT code. rev-vdW-DF2 made the structures and vibrations, from starts that learned potentials proposed, and r²SCAN+rVV10, optB88-vdW and RPBE are single points on those structures. optB88-vdW is close kin to rev-vdW-DF2, so their agreement shows little. RPBE has no dispersion, so it binds large fragments too weakly, to the slab and to each other. A star marks what is adsorbed. Energies are electronic, with no zero-point energy unless they say so. PET-MAD ran with D3 dispersion. The slab is Co48Si96, with its lowest 72 atoms held, in a cell of 1.49 nm² by 32.5 Å, with a dipole correction. Its k-mesh is 2×2 shifted for structures and 3×3 shifted for energies, which are extrapolated from a Gaussian smearing of 0.2 eV. Each energy had a search for lower electronic states. rev-vdW-DF2's also tested for a magnet, and the other methods have spin only where it found one. In a bond or a structure the slab's atoms are marked (s) and the layer's (l), and z is from the slab's highest atom under the layer alone. Atoms count as bonded within 1.22 times the sum of their covalent radii plus 0.1 Å, and hollows of different stacking aren't told apart. Wavenumbers are with the slab held still, so by the reduced mass the stretch of a bond to one of its atoms is too low, by up to about half where that atom is much the lighter. The layer is held still too, so the stretch of a heavy atom's bond to one of its light atoms can be several times too low. The layer's copies are spectators, and whatever the equation names is added to them. Every structure has that same count, which stay whole on the slab but are arranged anew, and its energy is taken against the layer alone, as its own search arranged it, which needn't be the lowest way. What is added can squeeze the spectators into the rest of a small cell, which can cost more than on a wide face at this coverage. Only a metal atom that is added, bare or in a complex, may bond to spectators, and not if one of its ligands is their like. Any other bond to one counts as another species, and so as another step. Whether such a layer would form, or last at a process's temperature, isn't tested here. Each reactant and product is at its lowest found, in a cell of its own with the whole layer. But Si2Cl6* was sought by landing the free molecule, so a lower form may lie behind a barrier. A path may pass through such a form, and the values still count from the given one.", "the_layer_alone_in_rev-vdW-DF2": {"copies_by_their_bonds": {"C to 1 Si": 2, "C to 1 Co (×2); C to 1 Si": 2, "C to 1 Si (×3)": 1}}, "search": "The learned potential PET-MAD began 18 scans and 40 guesses with the bonds half made, tried tops in 112 further arrangements of the spectators, and refined the lowest. DFT tried 3 of its lowest paths, and a lower one may exist. Moves between sites, of the spectators too, are taken to be faster than the step.", "known_errors": ["Against 15 barriers of small molecules on Ru, Rh, Ir and NiAl, derived from measurements (three are those of functionals that match molecular beams, one of them RPBE), the mean absolute error was 0.41 eV (46% of the mean size) in rev-vdW-DF2, 0.50 (55%) in r²SCAN+rVV10, 0.35 (39%) in optB88-vdW and 0.16 (18%) in RPBE. On average rev-vdW-DF2 put the 7 from the gas 0.56 eV (77%) too low, the 5 splittings on the surface 0.29 eV (31%) too low and the 3 recombinations 0.28 eV (22%) too high. In rev-vdW-DF2, 29 differences between them of over 0.2 eV (0.87 on average) were 58% off, and 86% had the right sign. So rev-vdW-DF2 missed our pass mark (0.2 eV and 25%, with differences under 50% off and 85% right in sign). RPBE met it. Trends between faces are barely tested. No measured case had a halogen, a precursor or a large ligand, or was on Mo or a silicide.", "That check is of clean faces. Among spectators only two values were checked, water's binding among O on Ru and CO's barrier to burning among O on Rh (with 0.44 of a layer, against the measured 0.5), and the mean absolute error was 0.18 eV (20% of the mean size) in rev-vdW-DF2, 0.33 (37%) in r²SCAN+rVV10, 0.18 (21%) in optB88-vdW and 0.27 (30%) in RPBE. These are too few for a pass.", "A lower arrangement may exist. A fragment that is no step's reactant has seldom had such a start.", "Of 161 random states and tops on covered faces, a search twice as long from another seed found one lower by over 0.1 eV for 29 (18%), by 1.12 eV at most, and only a higher one for 25. It found one for 1 of the 2 that had none.", "In 14 random cases with no spin in the narrower cells, VASP's r²SCAN+rVV10 gave the saddles' heights over their two ends within 0.008 eV of this program's on average (1.0% of their mean size), and 0.04 eV at worst."], "outcome": "The top is a saddle that was converged on DFT's forces, with a negative curvature along its mode. DFT relaxations from its two sides gave the structures before and after it. Those could stop at 0.05 eV/Å, so either may be a shelf and no true minimum.", "top_above_the_reactants_eV": {"covered": {"rev-vdW-DF2": 1.26, "r²SCAN+rVV10": 1.42, "optB88-vdW": 1.27, "RPBE": 1.56, "range": "0.30 eV, 22% of their mean size (0.16 eV without RPBE)"}, "clean": {"rev-vdW-DF2": 0.85, "r²SCAN+rVV10": 0.83, "optB88-vdW": 0.93, "RPBE": 1.33}}, "top_above_the_free_molecule_eV": {"covered": {"rev-vdW-DF2": 0.7, "r²SCAN+rVV10": 0.8, "optB88-vdW": 0.49, "RPBE": 2.14, "range": "1.65 eV, 160% of their mean size (0.31 eV without RPBE)", "signs": "agree"}, "clean": {"rev-vdW-DF2": 0.36, "r²SCAN+rVV10": 0.32, "optB88-vdW": 0.28, "RPBE": 1.71}}, "rates": {"about": "By transition-state theory, at kT/h over the highest in free energy of the top and the two sides, with no tunnelling, diffusion or count of equivalent paths. Where two fragments meet, a constant is per site, and is to be multiplied by both coverages. The adsorbate's atoms vibrate harmonically on a rigid slab, with imaginary modes and those under 50 cm⁻¹ raised to that, which understates the entropy of what is loosely bound. They leave out the layer's own vibrations and the entropy of its arrangements. The products apart have no energy here, so no rise to them is counted.", "°C": [200, 300, 400], "forward": {"rev-vdW-DF2_zero_point_change_to_the_top_eV": -0.05, "rev-vdW-DF2_prefactor_over_the_top_at_300_°C_per_s": "8.4e+12", "log10_rate_constant_per_s": {"rev-vdW-DF2": [0.0, 2.3, 3.9], "r²SCAN+rVV10": [-1.8, 0.8, 2.6], "optB88-vdW": [-0.2, 2.2, 3.8], "RPBE": [-3.3, -0.4, 1.6], "range": [3.3, 2.7, 2.3], "range_without_RPBE": [1.8, 1.5, 1.3]}}, "from_the_gas": {"about": "Of an ideal gas that is trapped at every collision, and then either leaves or takes this step, on 15 sites a nm². It assumes a free way to where the path begins, which may be a ready hole in the layer, so the real chance may be orders of magnitude lower.", "collisions_per_site_and_s_at_10_Pa": [4900.0, 4500.0, 4100.0], "log10_chance_per_collision_if_the_way_in_is_free": {"rev-vdW-DF2": [-11.9, -10.4, -9.3], "r²SCAN+rVV10": [-12.9, -11.3, -10.1], "optB88-vdW": [-9.6, -8.5, -7.7], "RPBE": [-27.2, -23.1, -20.1], "range": [17.6, 14.6, 12.4], "range_without_RPBE": [3.3, 2.8, 2.4]}}}, "in_rev-vdW-DF2": {"apart": {"Si2Cl6*": "it lies clear of the slab"}, "along_the_path": {"before": {"eV_against_the_top_on_the_structures_mesh": -1.18, "parting_Si5–Cl7_Å": 2.05, "bonded": "it lies clear of the slab"}, "top": {"eV_against_the_top_on_the_structures_mesh": 0.0, "parting_Si5–Cl7_Å": 2.8, "bonded": "Cl to 1 Si"}, "after": {"eV_against_the_top_on_the_structures_mesh": -0.1, "parting_Si5–Cl7_Å": 3.4, "bonded": "Cl to 1 Si"}}, "at_the_top": {"bonds_to_the_slab_Å": {"Cl7–Si(s)": [2.31]}, "own_bonds_Å": {"Cl1–Si2": 2.06, "Si2–Cl3": 2.08, "Si2–Cl4": 2.07, "Si2–Si5": 2.38, "Si5–Cl6": 2.09, "Si5–Cl8": 2.1}, "bader_charge_e": -0.78, "bader_charges_e": {"Cl1": -0.71, "Si2": 1.98, "Cl3": -0.73, "Cl4": -0.73, "Si5": 1.48, "Cl6": -0.72, "Cl7": -0.64, "Cl8": -0.72}, "work_function_eV": {"the_layer_alone": 4.11, "with_it": 4.98}, "moment_of_the_cell_μB": 0.43, "wavenumbers_cm-1": "73i 13 22 26 29 37 48 65 68 84 116 118 124 165 176 185 222 223 322 438 501 507 535 561", "to_the_nearest_spectators_Å": ["Cl7–H(l) 2.21", "Cl7–H(l) 2.41", "Cl7–H(l) 2.55"], "structure_Å": "Cl1 0.00 0.00 8.26; Si2 0.49 0.00 6.26; Cl3 -0.54 1.56 5.36; Cl4 2.52 0.41 6.08; Si5 -0.02 -1.94 5.00; Cl6 -1.75 -2.71 5.88; Cl7 -0.68 -1.54 2.30; Cl8 1.53 -3.29 5.45; Si(s) -0.93 -1.24 0.03; H(l) 1.03 -2.92 2.12; H(l) -2.91 -0.79 1.77; H(l) -2.84 -2.78 2.87"}}, "notes": ["Some of the clean face's values are from a cell of another width.", "In RPBE the reactant lies above the free molecule at this structure, so barriers and rates from that state mean little there."], "doubts": ["Some of these results are doubtful; see the notes after them."], "notes_on_the_results": {"doubts": ["The top, with the layer, moves an atom of the slab by about 0.77 Å, so it doesn't simply lie on the face as that was cut.", "Past the top one product has yet to bond to the surface. DFT didn't follow the rest of the way, so the barrier may be too low."]}, "run_times": ["a search for a fragment's layers with the learned potential PET-MAD (244 atoms): 6,794 s on 16 vCPUs (AMD EPYC).", "anneals by molecular dynamics, and relaxations with a learned potential, and not DFT (194 atoms): 137 s on one shared H100.", "relaxations with a learned potential, and not DFT (194 atoms): 3 s on one shared H100.", "rev-vdW-DF2 relaxation of a slab in our DFT code, 5 runs (194 atoms): 466 to 688 s each on 16 vCPUs (AMD EPYC, Intel Xeon).", "rev-vdW-DF2 single point on a slab in our DFT code, with a search for lower electronic states, 3 runs (194 atoms): 53 to 946 s each on 16 vCPUs (AMD EPYC).", "a search for a fragment's poses with the learned potential PET-MAD (152 atoms): 1,192 s on 16 vCPUs (Intel Xeon).", "a search for a step's saddles with the learned potential PET-MAD, 2 runs (152 to 202 atoms): 2,127 to 8,253 s each on 16 vCPUs (Intel Xeon).", "a search for a fragment's poses among spectators with the learned potential PET-MAD (202 atoms): 1,663 s on 16 vCPUs (Intel Xeon).", "rev-vdW-DF2 search for a saddle and its ends in our DFT code, with the learned potential PET-MAD choosing the steps (202 atoms): 2,989 s on 16 vCPUs (AMD EPYC).", "r²SCAN+rVV10 single point on a slab in our DFT code, with a search for lower electronic states (194 atoms): 371 s on 16 vCPUs (AMD EPYC).", "optB88-vdW single point on a slab in our DFT code, with a search for lower electronic states (194 atoms): 406 s on 16 vCPUs (Intel Xeon).", "RPBE single point on a slab in our DFT code, with a search for lower electronic states (194 atoms): 237 s on 16 vCPUs (Intel Xeon).", "rev-vdW-DF2 single point on a slab in our DFT code, with a search for lower electronic states (202 atoms): 1,212 s on 32 vCPUs (AMD EPYC).", "r²SCAN+rVV10 single point on a slab in our DFT code, with a search for lower electronic states (202 atoms): 710 s on 32 vCPUs (AMD EPYC).", "optB88-vdW single point on a slab in our DFT code, with a search for lower electronic states (202 atoms): 714 s on 32 vCPUs (AMD EPYC).", "RPBE single point on a slab in our DFT code, with a search for lower electronic states (202 atoms): 857 s on 32 vCPUs (Intel Xeon).", "rev-vdW-DF2 force constants of an adsorbate by finite differences in our DFT code, 2 runs (202 atoms): 1,344 to 3,853 s each on 16 vCPUs (Intel Xeon)."]}